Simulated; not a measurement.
{"formula": "Ti2RuPd", "space_group": "P4/mmm", "property": "optical response and colour of a metal", "method": {"name": "r²SCAN", "program": "dft", "known_error": "In our tests on 21 metals, its reflectance near 633 nm missed the measured one by 4 percentage points in the median, but by 19 to 28 in copper, TiN and AuAl₂, and in an earlier test by 38 in VN."}, "notes": ["The spectrum is that of independent particles, without local fields or spin–orbit coupling. The free electrons' damping isn't calculated, but taken as 0.1 eV. The transitions between bands are smeared by 0.1 eV, and their lifetimes, which would smooth peaks and dips, are left out.", "A reflectance is a flat surface's at normal incidence, and the colour is that of its mirror reflection in daylight. They and ε are means over polarisations. The film is free-standing and has that mean ε, and the sunlight is AM1.5G. The sphere is far smaller than the wavelength, and a value for a range is a mean over photon energy. The dip is the lowest clear local minimum from 390 to 750 nm, and its place is only rough.", "The lowest plasmon is taken as the first energy at which ε₁ rises through zero with an ε₂ under 2, or under 5 if that zero is sharp. The strongest peak of energy loss can lie far higher. Over 8 eV ε₁ often grazes zero, so the plasmon can be many eV wide, and another zero could have counted. Its energy hasn't been tested against measurement."], "values": {"unscreened_plasma_energy_of_free_electrons_eV": 5.19, "least_unscreened_plasma_energy_over_polarisations_eV": 5.12, "polarisation_of_plasmon_and_onset": "none, as they are those of the mean ε", "lowest_plasmon_eV": 10.94, "interband_onset_eV": null, "reflectance_percent": {"450 nm": 51, "550 nm": 50, "633 nm": 46, "650 nm": 46}, "permittivity_at_633_nm": {"ε1": 11, "ε2": 17}, "dip_in_reflectance": {"wavelength_nm": 740, "reflectance_percent": 44}, "interband_ε2": {"0.5 eV": 51, "0.75 eV": 37, "1 eV": 24, "1.25 eV": 18, "1.5 eV": 14, "2 eV": 18, "3 eV": 24, "5 eV": 13}, "colour_CIELAB": {"L*": 76, "a*": -2, "b*": -3, "C*": 3}, "sunlight_absorbed_by_an_opaque_piece_percent": 44, "daylight_through_a_10_nm_film_percent": 21, "width_of_hyperbolic_range_eV": 0.0, "absorption_of_a_small_sphere_in_water_um2_per_um3": {"400 to 700 nm": 9.2, "700 to 1350 nm": 7.0}, "mean_interband_ε2_from_800_to_2500_nm": 27}, "structure": {"cell": {"a": 4.382, "c": 3.121}, "sites": [["Ti", "2e", 0, 0.5, 0.5], ["Ru", "1a", 0, 0, 0], ["Pd", "1c", 0.5, 0.5, 0]], "relaxed_in": "r²SCAN", "starting_structure": "a calculated one from the Alexandria database"}, "ground_state": {"method": "r²SCAN", "program": "dft", "energy_above_hull_meV_per_atom": 92, "magnetic_order": "none"}, "notes_on_the_results": {"notes": ["The free electrons' plasma energy is 5.19 eV (5.2 across c and 5.1 along c). The mean ε₁ first rises through zero at 1.46 eV, but with an ε₂ of 15 that is too damped to count as a plasmon. The lowest zero that is sharp, or has little loss, is the plasmon at 10.94 eV.", "Up to 8 eV, the mean ε₂ of the transitions between bands has a local peak of 25 at 3.1 eV. It is already over 1 at 0.3 eV, the lowest energy that is looked at, so no onset is given. A clear window, in which it stays under 1 just above the plasmon, is looked for only where the plasmon lies under 5 eV.", "At 633 nm, depending on the polarisation, it reflects 45% across c and 48% along c, a contrast of 3 points.", "Between 0.5 and 5 eV, a small sphere of it in water absorbs with its most prominent peak at 1.47 eV, where its cross-section for each volume is 9.6 μm² per μm³ and ε is 2.1 + 12i for the polarisation that absorbs most. By 5 eV that cross-section has risen further, to 40. The sphere's plasmon needs ε₁ near −3.5 and a small ε₂.", "From 1.41 eV to 1.49 eV, ε₁ is negative for one polarisation and positive for another, and that is the widest of several such stretches. But to count as hyperbolic it has to be larger in size than ε₂ in both, and no such range is 0.05 eV wide. Within that stretch it comes nearest at 1.44 eV, where ε is −1.6 + 17i across c and 1.0 + 13i along c."]}, "run_times": {"this_property": ["r²SCAN single point with independent-particle optics (4 atoms, 980 k-points, 490-point k-mesh for the optics, 70 bands, k·p interpolation between the k-points): 44 s on 4 vCPUs (Intel Xeon)."]}}